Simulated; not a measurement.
{"formula": "BaAsN", "space_group": "C2/m", "property": "optical response and colour of a metal", "method": {"name": "r²SCAN+rVV10", "program": "dft", "known_error": "In our tests on 21 metals, its reflectance near 633 nm missed the measured one by 4 percentage points in the median, but by 19 to 28 in copper, TiN and AuAl₂, and in an earlier test by 38 in VN."}, "notes": ["The spectrum is that of independent particles, without local fields or spin–orbit coupling. The free electrons' damping isn't calculated, but taken as 0.1 eV. The transitions between bands are smeared by 0.1 eV, and their lifetimes, which would smooth peaks and dips, are left out.", "A reflectance is a flat surface's at normal incidence, and the colour is that of its mirror reflection in daylight. They and ε are means over polarisations. The film is free-standing and has that mean ε, and the sunlight is AM1.5G. The sphere is far smaller than the wavelength, and a value for a range is a mean over photon energy. The dip is the lowest clear local minimum from 390 to 750 nm, and its place is only rough.", "The lowest plasmon is taken as the first energy at which ε₁ rises through zero with an ε₂ under 2, or under 5 if that zero is sharp. The strongest peak of energy loss can lie far higher."], "structure": {"cell": {"a": 9.622, "b": 7.631, "c": 4.899, "beta": 118.39}, "sites": [["Ba", "4i", 0.2354, 0, 0.7226], ["As", "4g", 0, 0.1599, 0], ["N", "4i", 0.4541, 0, 0.3751]], "relaxed_in": "r²SCAN+rVV10", "starting_structure": "a calculated one from the Alexandria database"}, "values": {"unscreened_plasma_energy_of_free_electrons_eV": 1.6, "least_unscreened_plasma_energy_over_polarisations_eV": 1.53, "polarisation_of_plasmon_and_onset": "none, as they are those of the mean ε", "lowest_plasmon_eV": 6.22, "interband_onset_eV": null, "reflectance_percent": {"450 nm": 28, "550 nm": 18, "633 nm": 18, "650 nm": 19}, "permittivity_at_633_nm": {"ε1": 3.1, "ε2": 3.4}, "dip_in_reflectance": {"wavelength_nm": 590, "reflectance_percent": 16}, "interband_ε2": {"0.5 eV": 4.2, "0.75 eV": 1.8, "1 eV": 1.4, "1.25 eV": 4.5, "1.5 eV": 9.0, "2 eV": 3.1, "3 eV": 5.1, "5 eV": 6.9}, "colour_CIELAB": {"L*": 50, "a*": 2, "b*": -15, "C*": 15}, "sunlight_absorbed_by_an_opaque_piece_percent": 74, "daylight_through_a_10_nm_film_percent": 74, "width_of_hyperbolic_range_eV": 0.0, "absorption_of_a_small_sphere_in_water_um2_per_um3": {"400 to 700 nm": 11, "700 to 1350 nm": 6.0}, "mean_interband_ε2_from_800_to_2500_nm": 3.7}, "ground_state": {"method": "r²SCAN+rVV10", "program": "dft", "energy_above_hull_meV_per_atom": 50, "magnetic_order": "none"}, "notes_on_the_results": {"notes": ["The free electrons' plasma energy is 1.60 eV (1.7 nearly perpendicular to the bc plane, 1.6 along b and 1.5 at 3° from c). The mean ε₁ first rises through zero at 0.68 eV, but with an ε₂ of 2.9 that is too damped to count as a plasmon. With such a loss a zero counts only if its width is under a fifth of its energy, and this one's width is 0.21 eV, which depends on the assumed damping. The lowest zero that is sharp, or has little loss, is the plasmon at 6.22 eV. Along no principal axis does ε₁ rise through zero within 10% of 6.22 eV, so that plasmon belongs to the mean ε alone.", "Up to 8 eV, the mean ε₂ of the transitions between bands has local peaks of 9.6 at 1.6 eV, 7.2 at 4.9 eV and 4.8 at 6.7 eV. It is already over 1 at 0.3 eV, the lowest energy that is looked at, so no onset is given. A clear window, in which it stays under 1 just above the plasmon, is looked for only where the plasmon lies under 5 eV.", "At 633 nm, depending on the polarisation, the reflectance runs from 15 to 20%, a contrast of 5 points.", "Between 0.5 and 5 eV, a small sphere of it in water absorbs with its most prominent peak at 0.62 eV, where its cross-section for each volume is 16 μm² per μm³ and ε is −3.2 + 2.5i for the polarisation that absorbs most. By 5 eV that cross-section has risen further, to 47. The sphere's plasmon needs ε₁ near −3.5 and a small ε₂.", "From 5.53 eV to 7.51 eV, ε₁ is negative for one polarisation and positive for another, and that is the widest of several such stretches. But to count as hyperbolic it has to be larger in size than ε₂ in both, and no such range is 0.05 eV wide. Within that stretch it comes nearest at 6.36 eV, where ε is −2.8 + 3.2i along b and 3.3 + 3.9i at 28° from c."]}, "run_times": {"this_property": ["r²SCAN+rVV10 single point with independent-particle optics (6 atoms, 384 k-points, 96-point k-mesh for the optics, 85 bands, k·p interpolation between the k-points): 34 s on 4 vCPUs (Intel Xeon)."]}}